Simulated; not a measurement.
{"formula": "Na2CeCl6", "space_group": "R-3", "property": "orbital make-up of the electronic states", "method": {"name": "r²SCAN+rVV10, with Löwdin's projections of the states", "program": "our DFT code", "known_error": "In our tests on 61 crystals, our DFT code and VASP agreed within 0.05 eV on a centre and 1 point on a share nine times in ten, but another choice of orbitals often changes a share by 10 to 60% of itself, and typically moves a centre by 0.1 eV, or by 0.3 for an early metal's d and 0.7 for a metal's p."}, "notes": ["Our DFT code projects the states on free atoms' orbitals, made orthogonal by Löwdin's method, and our own script averages over energy, so counts and shares are approximate.", "A shell's centre is the mean energy of the middle 80% of its filled states, over all its element's atoms, and its marks are the means around their 10% and 90% points. Its count includes its share of the bonds, so a formally empty shell has one too.", "Energies are from the valence-band top, and states are counted down to −12 eV, or −17 for Ce 5d and Cl 3p. A shell may have gaps between its marks, so its centre is a mean and needn't be a level. Weight in a distant band can pull a mark far out, and the centre too.", "The shares of the highest filled and the lowest empty state are means over any states that are degenerate with them. Those within 0.3 eV can differ, since a flatter band nearby can outweigh that state.", "The rest of the states lies in shells that aren't named, such as most elements' outer s, or in no orbital, as between the atoms. Most metals' empty p shells aren't projected on, so their neighbours' counts and shares take in part of that weight.", "The d shell of Ce is wide enough to take in part of the neighbours' states, so its weight in the filled states can be too high.", "These states are calculated without spin–orbit coupling, which would split Ce 4f.", "The remaining notes are on the crystal's structure and ground state.", "The gap of a halide in r²SCAN+rVV10 is typically 25 to 35% too narrow, by our tests."], "structure": {"cell": {"a": 6.984, "c": 17.393}, "sites": [["Na", "6c", 0, 0, 0.3304], ["Ce", "3a", 0, 0, 0], ["Cl", "18f", 0.0059, 0.3188, 0.0826]], "relaxed_in": "r²SCAN+rVV10", "starting_structure": "a calculated one, made by putting other elements into a structure from the Materials Project or the Crystallography Open Database and relaxing it with the learned potential PET-OMat"}, "values": {"filled_shells": {"Ce 5d": {"electrons_per_atom": 2.0, "centre_eV": null, "lower_mark_eV": null, "upper_mark_eV": -1.0}, "Ce 4f": {"electrons_per_atom": 1.0, "centre_eV": -0.51, "lower_mark_eV": -1.0, "upper_mark_eV": -0.2}, "Cl 3p": {"electrons_per_atom": 5.4, "centre_eV": -0.89, "lower_mark_eV": -1.9, "upper_mark_eV": -0.2}}, "shares_within_0.3_eV_of_the_valence_band_top_percent": {"Cl 3p": 96, "Ce 4f": 3, "the rest": 1}, "shares_within_0.3_eV_of_the_conduction_band_bottom_percent": {"Ce 4f": 97, "Cl 3p": 3}, "shares_of_the_highest_filled_state_percent": {"Cl 3p": 95, "Ce 4f": 4, "the rest": 1}, "shares_of_the_lowest_empty_state_percent": {"Ce 4f": 100}}, "ground_state": {"method": "r²SCAN+rVV10", "program": "our DFT code", "energy_above_hull_meV_per_atom": 13, "magnetic_order": "none"}, "notes_on_the_results": {"notes": ["Part of Ce 5d lies far down, among the s bands, which pull its lower mark down to −13.2 eV, and can pull its centre too, which comes out at −3.32 eV, so neither is given as a value.", "The remaining notes are on the crystal's structure and ground state.", "Another structure of this formula, one from Alexandria in space group P4_2/mnm, lies 7 meV per atom below the crystal."]}, "run_times": {"this_property": ["Our DFT code, r²SCAN+rVV10 single point with density of states (9 atoms, 5×5×5 k-mesh, 10×10×10 k-mesh for the density of states): 20 s on 16 vCPUs (Intel Xeon)."]}}